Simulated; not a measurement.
{"formula": "SmTe", "space_group": "Fm-3m", "property": "sound speeds, the Debye temperature, and rough estimates of the thermal conductivity", "method": {"name": "Christoffel's equation for sound, starting from the crystal as relaxed in revPBE", "program": "dft", "run_in": "revPBE", "by_quantity": ["Debye temperature, longitudinal speed of sound, transverse speed of sound: revPBE, from the elastic constants"], "in_general": "The elastic constants, from strained cells in the ground state's own method, give the speeds and the Debye temperature. Cahill's model gives the conductivity of a glass, and Slack's formula a rough one for the crystal, with no scattering calculated and the anharmonicity guessed from Poisson's ratio. In our test on 51 measured crystals, with r²SCAN's elastic constants, Slack's was typically off by a factor of 2.6, either way. The ground state's own program gives the stresses. Our own scripts fit the elastic constants to them, and apply the published formulas.", "caveats": ["The ground state's runs didn't search the filling of the open d or f shell, so a state of lower energy, perhaps with a gap, may have been missed.", "Its ground states have the 4f electrons of Sm in the valence, without multiplets, so a moment is a spin moment alone. The real Sm²⁺ ion has no moment in its ground state, since its orbital moment cancels its spin. So the magnetic order here isn't real, though in our tests with r²SCAN+U it moved the gap by 0.5 eV."]}, "structure": {"cell": {"a": 6.583}, "sites": [["Sm", "4a", 0, 0, 0], ["Te", "4b", 0.5, 0.5, 0.5]], "relaxed_in": "revPBE", "starting_structure": "a measured one from the Crystallography Open Database"}, "values": {"longitudinal_sound_speed_of_a_polycrystal_in_km/s": 3.07, "shear_sound_speed_of_a_polycrystal_in_km/s": 1.86, "Debye_mean_of_the_sound_speeds_in_km/s": 2.0, "highest_sound_speed_in_any_direction_in_km/s": 3.61, "lowest_sound_speed_in_any_direction_in_km/s": 1.52, "acoustic_impedance_of_a_polycrystal_in_MRayl": 19.9, "Debye_temperature_from_the_elastic_constants_in_K": 181, "least_lattice_thermal_conductivity_at_300_K_by_Cahill's_model_in_W/(m_K)": 0.34, "lattice_thermal_conductivity_at_300_K_by_Slack's_formula_in_W/(m_K)": null}, "notes_on_the_results": {"notes": ["Sound, from the elastic constants by the DFT code's revPBE: in a polycrystal 3.07 km/s lengthwise and 1.86 in shear, from a bulk modulus of 31.3 GPa, a shear modulus of 22.3 GPa and a density of 6.47 g/cm³. Its acoustic impedance is 19.9 MRayl.", "The three waves' speeds in km/s are 3.61, 1.52 and 1.52 along a. Over all directions they range from 1.52 to 3.61.", "Debye temperature: 181 K, from a mean speed of 2.00 km/s, which is over the single crystal's directions and weights the slowest waves most.", "Cahill's model gives 0.34 W/(m K) at 300 K for the conductivity that its lattice would have as a glass, which is roughly the least that it could have.", "In revPBE it is a metal, whose electrons carry and scatter heat, so Slack's estimate is left out."]}, "run_times": {"this_calculation": ["revPBE relaxation in a fixed cell for the elastic constants, 2 runs (2 atoms, 18×18×18 k-mesh, spin-polarised, 1 step): 27 to 57 s each on 16 vCPUs.", "revPBE relaxation in a fixed cell for the elastic constants (2 atoms, 18×18×18 k-mesh, spin-polarised, 1 step): 17 s on 4 vCPUs (AMD EPYC).", "Together these used 24 vCPU-minutes."]}}